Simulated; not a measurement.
{"formula": "Li3N", "space_group": "P6/mmm", "property": "an insulator's quasiparticle gap, as photoemission measures it", "method": {"name": "G₀W₀, starting from the crystal as relaxed in r²SCAN", "program": "dft", "settings": {"start": "PBE"}, "as_run": ["G₀W₀ from PBE, by the DFT code, on the structure that r²SCAN relaxed in the DFT code, with the screening's full dependence on frequency and without spin–orbit coupling or phonons."], "by_quantity": ["band gap, least direct gap: G₀W₀ from PBE"], "in_general": "One step of many-body perturbation theory corrects a starting functional's band edges for screened exchange and correlation. Excitons, phonons and spin–orbit coupling, which usually lower absorption edges, are left out. Started from r²SCAN it averaged 0.1 eV above 24 simple solids' measured gaps, and started from HSE06 0.3, scattering by 0.2. From r²SCAN, shallow filled d levels left gaps too narrow, by 1.4 eV in CuCl and 0.5 in ZnO, probably partly because our basis is incomplete. The DFT code calculates the quasiparticle levels. Our own scripts extrapolate them in plane waves and k-points, interpolate the corrections onto the crystal's denser bands, and for heavy atoms may estimate spin–orbit coupling from its effect in r²SCAN.", "caveats": ["One step of GW depends on its start. From PBE it usually leaves gaps too narrow, most with shallow filled d levels, or where it more than doubles PBE's gap."]}, "notes": ["G₀W₀ from PBE, by the DFT code, on the structure that r²SCAN relaxed in the DFT code, with the screening's full dependence on frequency and without spin–orbit coupling or phonons."], "values": {"band_gap_by_G₀W₀_from_PBE_in_eV": 2.08, "least_direct_gap_by_G₀W₀_from_PBE_in_eV": 2.27, "excess_of_the_least_direct_gap_over_the_band_gap_by_G₀W₀_from_PBE_in_eV": 0.19}, "structure": {"cell": {"a": 3.61, "c": 3.856}, "sites": [["Li", "1a", 0, 0, 0], ["Li", "2d", "1/3", "2/3", 0.5], ["N", "1b", 0, 0, 0.5]], "relaxed_in": "r²SCAN", "starting_structure": "a measured one from the Crystallography Open Database"}, "notes_on_the_results": {"notes": ["Band gap by G₀W₀: 2.08 eV, indirect, from A to Γ. The least direct gap is 2.27 eV, at Γ.", "In PBE, G₀W₀'s two edge states lie 1.09 eV apart. With bare exact exchange in place of PBE's exchange and correlation they would lie 7.9 eV apart, so screening takes back 5.8 eV. The quasiparticles' weights Z are 0.68 at the top and 0.76 at the bottom.", "Convergence: 512 k-points, with the screening and the empty bands cut off at 100 eV, give an unconverged 1.62 eV. Extrapolating the mesh, from 216 and 512 points, changes that by 0.00 eV. Extrapolating the basis, by runs with harder PAW files and cutoffs of up to 600 eV on a coarser mesh, changes it by +0.45 eV. The numerical error is about ±0.06 eV, mostly from the basis."], "on_the_method": {"caveats": ["The numerical error is about ±0.06 eV, mostly from the basis."], "uncertainty_of_the_calculation": {"band gap": "0.06 eV"}}}, "run_times": {"this_calculation": ["G₀W₀@PBE quasiparticle energies with their ground state, 6 runs (4 atoms): from 3 s (24 k-points, 106 bands, 100 eV screening cutoff) to 9.8 min (24 k-points, 1,459 bands, 600 eV screening cutoff) on 4 vCPUs (Intel Xeon), summing to 17 min.", "r²SCAN single point with band energies (4 atoms, 294 k-points, bands at 68 k-points): 1 s on 4 vCPUs (AMD EPYC).", "Together these used 68 vCPU-minutes."]}}